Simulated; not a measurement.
{"formula": "La14AlBi", "space_group": "P4/mmm", "property": "orbital make-up of the electronic states", "method": {"name": "r²SCAN, with Löwdin's projections of the states", "program": "our DFT code", "known_error": "In our tests on 61 crystals, our DFT code and VASP agreed within 0.05 eV on a centre and 1 point on a share nine times in ten, but another choice of orbitals often changes a share by 10 to 60% of itself, and typically moves a centre by 0.1 eV, or by 0.3 for an early metal's d and 0.7 for a metal's p."}, "notes": ["Our DFT code projects the states on free atoms' orbitals, made orthogonal by Löwdin's method, and our own script averages over energy, so counts and shares are approximate.", "The values leave out spin–orbit coupling."], "caution": "The crystal's structure or ground state is in some doubt; see the notes after the results.", "structure": {"cell": {"a": 7.283, "c": 10.471}, "sites": [["La", "1a", 0, 0, 0], ["La", "1c", 0.5, 0.5, 0], ["La", "2e", 0, 0.5, 0.5], ["La", "2f", 0, 0.5, 0], ["La", "8r", 0.2444, 0.2444, 0.2604], ["Al", "1b", 0, 0, 0.5], ["Bi", "1d", 0.5, 0.5, 0.5]], "relaxed_in": "r²SCAN", "starting_structure": "a calculated one from the Alexandria database"}, "values": {"filled_shells": null, "shares_at_the_fermi_level_percent": null}, "ground_state": {"method": "r²SCAN", "program": "our DFT code", "energy_above_hull_meV_per_atom": 43, "magnetic_order": "antiferromagnetic"}, "notes_on_the_results": {"notes": ["A run for this analysis departs from the ground state's: a moment differs by 0.47 μB. So one of the two isn't converged, or they are in different states. For that reason its figures, which follow, don't count as the crystal's values. Filled states per atom, of the shells that this analysis covers, with their centre, and in brackets their mean energies around the 10% and the 90% mark: La 5d, 2.3 electrons at −0.96 eV (−2.33 to −0.22); La 4f, 0.1 electrons at −0.65 eV (−1.78 to −0.10); Al 3p, 2.1 electrons at −1.31 eV (−1.99 to −0.48); Bi 6s, 1.6 electrons at −10.94 eV (−11.01 to −10.87); Bi 6p, 3.5 electrons at −2.70 eV (−3.11 to −1.51). Energies are from the Fermi level, and states are counted down to −12 eV, or −17 for La 5d, Al 3p, Bi 6s and Bi 6p. A shell may have gaps between its marks, and a little weight in a distant band can pull either one far out. The d shell of La is wide enough to take in part of its neighbours' states, so its count can be too high. The f shell of La is empty in the free atom, so what is counted in it is mixed in from other states, and depends much on the projection.", "A run for this analysis departs from the ground state's: a moment differs by 0.47 μB. So one of the two isn't converged, or they are in different states. For that reason its figures, which follow, don't count as the crystal's values. States at the Fermi level, per eV and per atom of each element: La 5d 0.849, La 4f 0.102, Al 3p 0.231, Bi 6s 0.017 and Bi 6p 0.110. So the states there are 81% La 5d, 10% La 4f, 2% Al 3p, 1% Bi 6p and 7% in other orbitals. The d shell of La is wide enough to take in part of its neighbours' states, so its share can be too high. The f shell of La is empty in the free atom, so its share depends much on the projection. All the states, of both spins, per eV and atom: 0.922 at the Fermi level. Below it they average 1.123 over 0.3 eV and 1.361 over 1.5 eV, and above it 1.341 and 1.582. Within 1.5 eV of the Fermi level, and averaged over about 0.1 eV, that density is highest (1.89) at +0.70 eV. It is lowest (0.92) at the Fermi level.", "The remaining notes are on the crystal's structure and ground state.", "Only some starts reach its moments, and DFT often gives such a metal moments that the real one lacks, so this one's may not be real."]}, "run_times": {"this_property": ["Our DFT code, r²SCAN single point with density of states, 3 runs (32 atoms, 324-point k-mesh for the density of states, spin-polarised): from 9.4 min (75 k-points) to 29 min (192 k-points) on 16 vCPUs (AMD EPYC), summing to 49 min.", "Our DFT code, r²SCAN single point with density of states (32 atoms, 192 k-points, 324-point k-mesh for the density of states, spin-polarised): 25 min on 32 vCPUs (Intel Xeon).", "Together these used 26 vCPU-hours."]}}